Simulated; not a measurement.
{"formula": "UN", "space_group": "Fm-3m", "property": "relaxed structure and ground state", "method": {"name": "HSEsol", "program": "dft", "in_general": "The crystal is relaxed with density functional theory in a plane-wave PAW code, using HSEsol, a hybrid of PBEsol with a quarter of exact exchange at short range, with spin. DFT starts from a learned potential's guess (PET-MAD or PET-OMat) where that lies near the starting structure, and from the starting structure too where the guess goes far. A few collinear magnetic orders are tried wherever a moment survives, and the relaxation keeps the starting symmetry unless such an order lowers it. All this is at 0 K, for perfectly ordered crystals, without zero-point energy, spin–orbit coupling, a Hubbard U or long-range dispersion forces. Here r²SCAN relaxes each crystal first and searches its magnetic orders. HSEsol then relaxes it again on a coarser k-mesh, and its energy is corrected to the usual mesh by the change that r²SCAN shows between the two. In HSE06, where we tested it, that leaves an error of about 2 meV per atom in an insulator, and up to 20 in a metal. Where both functionals give a crystal no moments and a gap of over 0.15 eV, and r²SCAN shows that the coarser mesh displaces its structure, that is corrected in the same way.", "caveats": ["Elemental U has several states of the f electrons in HSEsol, and we haven't checked that the lowest is found. So a formation energy is less sure than usual.", "The moments on uranium are the spins alone, without the orbital moment, which opposes the spin and is usually as large or larger. The real moments on uranium, and their order, may be quite different, and in many such metals they vanish.", "HSEsol keeps HSE06's screening length, which HSE06's authors chose partly by its agreement with 13 solids' measured band gaps."]}, "notes": ["The moments on uranium are the spins alone, without the orbital moment, which opposes the spin and is usually as large or larger. The real moments on uranium, and their order, may be quite different, and in many such metals they vanish.", "Uranium has no stable isotope, so this crystal is radioactive.", "HSEsol began from r²SCAN's result, and ran on a coarser k-mesh. Its energy is corrected to the usual mesh by the change that r²SCAN shows between the two, which in a metal leaves it uncertain by 5 to 20 meV per atom.", "Elemental U has several states of the f electrons in HSEsol, and we haven't checked that the lowest is found. So a formation energy is less sure than usual."], "structure": {"cell": {"a": 4.88}, "sites": [["U", "4a", 0, 0, 0], ["N", "4b", 0.5, 0.5, 0.5]], "relaxed_in": "HSEsol", "starting_structure": "a measured one from the Crystallography Open Database", "before_relaxation": {"space_group": "Fm-3m", "cell": {"a": 4.89}, "sites": [["U", "4a", 0, 0, 0], ["N", "4b", 0.5, 0.5, 0.5]]}}, "values": {"volume_Å3_per_atom": 14.53, "density_g_per_cm3": 14.4, "formation_energy_eV_per_atom": -1.658, "band_gap_eV": 0.0, "magnetic_order": "ferrimagnetic", "net_spin_moment_μB_per_formula_unit": 0.25, "largest_atomic_spin_moment_μB": 1.72}, "measured": ["Measured at an unlisted temperature: a = 4.890 Å (Monatshefte für Chemie 110, 1109, 1979; COD 1537957). The relaxed volume is 0.6% smaller."], "notes_on_the_results": {"notes": ["Relaxed UN: space group Fm-3m, 2 atoms in the primitive cell, 14.53 Å³ per atom, 14.40 g/cm³", "Neighbours: U has 6 N at 2.44 Å and 12 U at 3.45 Å [UN₆ octahedron]. N has 6 U at 2.44 Å.", "Formation energy: −1.658 eV per atom, from α-U (space group Cmcm) and N₂ molecules.", "Magnetism: ferrimagnetic, with a net moment of 0.25 μB per formula unit (μ₀M = 0.099 T). Spins are opposed in half of the U–U pairs at 3.45 Å and in all at 4.88 Å. The pairs that N bridges at over 140° are U–N–U at 4.88 Å (180°), all opposed. The moments within atomic spheres, whose radii are about 0.4 of each atom's shortest bond and so grow with it, are U 1.72 and −1.39 μB. r²SCAN searched the magnetic orders from seven collinear starts, and its best with opposed spins was then relaxed in HSEsol, as were parallel spins. In HSEsol it lies 60 meV per U below them, give or take 40 on these k-meshes. In r²SCAN itself, the best order with opposed spins lies 16.4 meV per U below parallel spins.", "The d or f electrons can settle in several states. Started from orbitals that a U had ordered, they end 25 meV per atom lower than from the usual start, before HSEsol moves any atom, and that state is given. The U itself isn't in the result.", "This state strains the crystal by up to 1.1% and shifts atoms by up to 0.06 Å, which is averaged out in the structure above. Before that averaging, half of U has 6 N (2 at 2.40 and 4 at 2.41 Å) and half has 6 N (4 at 2.45 and 2 at 2.51 Å).", "r²SCAN had relaxed the crystal to 14.80 Å³ per atom.", "Band gap (HSEsol): none, so it is a metal."], "on_the_method": {"caveats": ["Its ground state is ferrimagnetic by opposed spins, unequal in size or number, on sites that are all alike in the starting structure."]}}, "run_times": {"this_calculation": ["r²SCAN single point, 12 runs: from 3 s (2 atoms, 7×7×7 k-mesh, spin-polarised) to 76 s (4 atoms, 864 k-points, spin-polarised) on 4 vCPUs, summing to 4.6 min.", "r²SCAN single point (4 atoms, 3,610 k-points, spin-polarised): 2.1 min on 16 vCPUs (Intel Xeon).", "r²SCAN relaxation, 3 runs (2 atoms, spin-polarised): from 31 s (15×15×15 k-mesh, 5 steps) to 77 s (20×20×20 k-mesh, 5 steps) on 4 vCPUs (Intel Xeon), summing to 2.6 min.", "r²SCAN relaxation, 3 runs (spin-polarised): from 32 s (8 atoms, 400 k-points, 6 steps) to 80 s (4 atoms, 4,000 k-points, 4 steps) on 16 vCPUs (Intel Xeon), summing to 2.5 min.", "r²SCAN+U single point, 15 runs: from 3 s (2 atoms, 7×7×7 k-mesh, spin-polarised) to 30 s (2 atoms, 19×19×19 k-mesh, spin-polarised) on 4 vCPUs (AMD EPYC), summing to 3.4 min.", "r²SCAN+U single point (4 atoms, 4,000 k-points, spin-polarised): 77 s on 16 vCPUs (AMD EPYC).", "r²SCAN+U search for the lowest filling of the orbitals, 2 runs (spin-polarised, light settings): 5 s (4 atoms, 49 k-points) and 10 s (2 atoms, 5×5×5 k-mesh) on 4 vCPUs (AMD EPYC).", "HSEsol single point, 4 runs (spin-polarised): from 83 s (2 atoms, 12×12×12 k-mesh) to 9.3 min (4 atoms, 864 k-points) on 16 vCPUs, summing to 16 min.", "PBEsol+U single point, 9 runs (spin-polarised): from 1 s (2 atoms, 5×5×5 k-mesh) to 5 s (4 atoms, 49 k-points) on 4 vCPUs (AMD EPYC), summing to 26 s.", "PBEsol+U search for the lowest filling of the orbitals, 2 runs (spin-polarised, light settings): 7 s (2 atoms, 5×5×5 k-mesh) and 13 s (4 atoms, 49 k-points) on 4 vCPUs (AMD EPYC).", "HSEsol relaxation, 2 runs (spin-polarised): 6.4 min (2 atoms, 12×12×12 k-mesh, 4 steps) and 2.3 h (4 atoms, 864 k-points, 16 steps) on 16 vCPUs (AMD EPYC).", "Together these used 45 vCPU-hours."]}}